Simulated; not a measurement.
{"title": "Diffusion of H through Pd₂Si, as an interstitial", "series": ["H in silicides, between the sites", "Light impurities in Pd₂Si, between the sites"], "method": "Plane-wave PAW DFT in VASP 6.6.1, in a neutral periodic cell of the ideal crystal, of fixed size, with no spin–orbit coupling. The supercells have no spin, though PBEsol tested the guest's main structures for a moment. The learned potentials PET-OMat-S 1.0 and PET-MAD-S 1.6 proposed structures and shaped the optimiser's steps, and give none of the values. r²SCAN relaxed them with quicker settings: a coarse 2×2×2 k-mesh, a smearing of 0.2 eV, a cutoff of 400 eV, and softer PAW datasets, some with fewer semicore shells. Those also gave the guest's force constants, by central differences with the host held still. Its final energies are single points at 500 eV, with the recommended or harder datasets, on a 5×5×4 mesh in the coarse mesh's density (Harris's energy), extrapolated from a smearing of 0.1 eV to none. For those each structure was given any symmetry that it had within 0.1 Å, and stretched to those datasets' lattice, which was relaxed at 800 eV. r²SCAN+rVV10, PBEsol and RPBE gave single points at those structures on the coarse mesh, stretched to each one's own lattice (for r²SCAN+rVV10 only to first order, by the pressure), and take r²SCAN's correction for the mesh and its force constants. Each relaxed its own gases and elements.", "search": "Between them the potentials found 16 forms and tried 102 paths. r²SCAN's runs on those that could matter numbered 23 for single points, 4 for relaxations and 11 for searches for saddles. Each new saddle that converged was followed down to its ends. Twenty random cases were searched again, harder and from another seed but with the same potentials. They gave no path that was over 0.02 eV (1%) lower. The guest may push out a host atom that stays near, but the crystal has no other defect. In a real film, grain boundaries are often much faster than the lattice.", "definitions": "A migration barrier is the highest saddle of the lowest path found on which the guest can travel without end in those directions, over its lowest form. Directions are on the conventional cell's three axes. The diffusivity is a lone interstitial's, from harmonic transition-state theory for each hop found, summed over the crystal's network of them. It counts only the guest's own vibrations, and leaves out the host's, tunnelling, recrossing, expansion, melting and changes of phase. The theory fails where a barrier is under a few kT, and an error of 0.1 eV is 0.75 decades at 400 °C. The activation energy and D₀ are those of the tangent to ln D against 1/kT. The permeability is the interstitials' steady flux times a film's thickness, with 1 bar of each named gas on one side and no guest on the other. It assumes a dilute solution, surfaces in equilibrium with the gases, and that no compound of the guest forms, so under a reactive gas it's only a coefficient, to be scaled down to the guest's real activity. A relaxation volume is the defect's swelling of the crystal at a fixed shape: the rise in the cell's pressure times its volume, over the bulk modulus for an even scaling of the perfect crystal. A free crystal's can differ much where the crystal is anisotropic or its atoms shift under pressure, and a small one even in sign. The strain energy is roughly what the even swelling would release, and hasn't been taken off.", "known_errors": "The main method was set against measurements of hydrogen in compounds: 1 of its activation energies was off by 22% (0.10 eV too high). That had too few cases for a verdict. Any other quantity here is unchecked. In tests, a still finer mesh moved barriers by up to 0.04 eV (3%) in eight cases, harder datasets at 600 eV by up to 0.01 eV (1%) in six, and a self-consistent density by as much in five. The fine mesh's own correction can be 0.2 eV (about 10%), so the path that the coarse one chose may not be quite the lowest. The cell's size wasn't tested. Relaxation volumes come from the coarse mesh, and were up to 12% off for five interstitials, and probably about 20% for copper's vacancy, though one doubtful test gave 50%. A hop that seemed to lie well under the highest had only one single point, which can miss its top.", "host": {"name": "Pd₂Si", "structure": "Fe₂P type", "space_group": "P-62m (189)", "r²SCAN lattice constants, Å": [6.475, 6.475, 3.509], "r²SCAN bulk modulus, under a uniform stretch with no relaxation, GPa": 197, "supercell": "108 sites, about 11 Å or more from their images", "formation energy, eV per atom": {"r²SCAN": -0.69, "r²SCAN+rVV10": -0.7, "PBEsol": -0.76, "RPBE": -0.66}, "r²SCAN mean Bader charges, e": {"Pd": -0.39, "Si": 0.77}}, "traps": "In r²SCAN, the Pd vacancy binds this guest by 0.37 eV. In r²SCAN, the Si vacancy binds this guest by 0.77 eV. Such traps lower the effective diffusivity, but not the steady permeation by interstitials.", "values": {"migration barrier within the (0 0 1) plane, eV": {"static": {"r²SCAN": 0.24, "r²SCAN+rVV10": 0.22, "PBEsol": 0.2, "RPBE": 0.23}, "with zero-point energies": {"r²SCAN": 0.16, "r²SCAN+rVV10": 0.14, "PBEsol": 0.12, "RPBE": 0.15}}, "migration barrier in all three dimensions, eV": {"static": {"r²SCAN": 0.44, "r²SCAN+rVV10": 0.46, "PBEsol": 0.52, "RPBE": 0.43}, "with zero-point energies": {"r²SCAN": 0.43, "r²SCAN+rVV10": 0.45, "PBEsol": 0.52, "RPBE": 0.42}}, "agreement": "r²SCAN, r²SCAN+rVV10, PBEsol and RPBE put the lowest static barrier from 0.20 to 0.24 eV, a spread of 17% of r²SCAN's value.", "diffusivity in the fastest direction": {"direction, in r²SCAN at 400 °C": "within the (0 0 1) plane", "log₁₀ D, with D in m²/s": {"100 °C": {"r²SCAN": -9.4, "r²SCAN+rVV10": -9.2, "PBEsol": -8.9, "RPBE": -9.2}, "400 °C": {"r²SCAN": -8.3, "r²SCAN+rVV10": -8.2, "PBEsol": -8.1, "RPBE": -8.2}, "800 °C": {"r²SCAN": -7.8, "r²SCAN+rVV10": -7.8, "PBEsol": -7.8, "RPBE": -7.8}}, "activation energy at 400 °C, eV": {"r²SCAN": 0.17, "r²SCAN+rVV10": 0.15, "PBEsol": 0.13, "RPBE": 0.16}, "log₁₀ D₀ at 400 °C, with D₀ in m²/s": {"r²SCAN": -7.0, "r²SCAN+rVV10": -7.1, "PBEsol": -7.2, "RPBE": -7.0}}, "diffusivity in the slowest direction": {"direction, in r²SCAN at 400 °C": "along [0 0 1]", "log₁₀ D, with D in m²/s": {"100 °C": {"r²SCAN": -12.8, "r²SCAN+rVV10": -13.1, "PBEsol": -13.9, "RPBE": -12.5}, "400 °C": {"r²SCAN": -10.2, "r²SCAN+rVV10": -10.3, "PBEsol": -10.8, "RPBE": -10.0}, "800 °C": {"r²SCAN": -9.0, "r²SCAN+rVV10": -9.1, "PBEsol": -9.4, "RPBE": -8.9}}, "activation energy at 400 °C, eV": {"r²SCAN": 0.43, "r²SCAN+rVV10": 0.45, "PBEsol": 0.51, "RPBE": 0.41}, "log₁₀ D₀ at 400 °C, with D₀ in m²/s": {"r²SCAN": -6.9, "r²SCAN+rVV10": -6.9, "PBEsol": -6.9, "RPBE": -6.9}}, "r²SCAN's diffusivity of deuterium over that of H": {"100 °C": 0.51, "400 °C": 0.65, "800 °C": 0.69}, "log₁₀ of the permeability in the fastest direction, in atoms m⁻¹ s⁻¹": {"under H₂": {"100 °C": {"r²SCAN": 7.3, "r²SCAN+rVV10": 7.7, "PBEsol": 10.3, "RPBE": 6.2}, "400 °C": {"r²SCAN": 12.5, "r²SCAN+rVV10": 12.7, "PBEsol": 14.1, "RPBE": 11.9}, "800 °C": {"r²SCAN": 15.0, "r²SCAN+rVV10": 15.1, "PBEsol": 16.0, "RPBE": 14.6}}}}, "the lowest form, in r²SCAN": {"form": "The guest lies 1.64 Å from the nearest site, which is one of Pd.", "guest's nearest atoms' distances, Å": {"Pd": [1.76, 1.88, 1.88, 2.23]}, "guest's Bader charge, e": -0.07, "guest's Bader volume, Å³": 3.0, "quanta of the guest's vibrations, meV": [71, 91, 128], "relaxation volume, Å³": 4.5, "strain energy of the fixed cell, eV": 0.01, "atoms around the guest (x y z from it, Å)": "Pd 1.46 0.99 0.00; Pd 0.14 -0.84 1.68; Pd 0.14 -0.84 -1.68; Pd -2.21 -0.27 0.00; Si -0.72 1.43 1.93; Si -0.72 1.43 -1.93; Si -0.74 -2.46 0.00; Pd 1.86 -2.45 0.00; Si 2.57 -0.48 1.79; Si 2.57 -0.48 -1.79; Pd -1.37 3.13 0.00"}, "the highest saddle for travel within the (0 0 1) plane, in r²SCAN": {"on a hop in which": "the guest moves 2.65 Å", "form": "The guest lies 1.76 Å from the nearest site, which is one of Si.", "guest's nearest atoms' distances, Å": {"Pd": [1.81, 2.0, 2.07], "Si": [2.05, 2.05]}, "guest's Bader charge, e": -0.16, "guest's Bader volume, Å³": 3.4, "quanta of the guest's vibrations across the path, meV": [57, 75], "relaxation volume, Å³": 3.0, "strain energy of the fixed cell, eV": 0.0, "atoms around the guest (x y z from it, Å)": "Pd -1.17 1.38 0.00; Pd 1.99 0.24 0.00; Si 0.05 -0.10 2.05; Si 0.05 -0.10 -2.05; Pd -0.64 -1.97 0.00; Pd 0.90 2.15 1.79; Pd 0.90 2.15 -1.79; Pd -2.32 -0.48 1.79; Pd -2.32 -0.48 -1.79; Pd 1.56 -1.95 1.79; Pd 1.56 -1.95 -1.79"}, "the highest saddle for travel in all three dimensions, in r²SCAN": {"on a hop in which": "the guest moves 1.71 Å", "form": "The guest lies 1.52 Å from the nearest site, which is one of Pd.", "guest's nearest atoms' distances, Å": {"Pd": [1.74, 1.74], "Si": [1.77]}, "guest's Bader charge, e": -0.24, "guest's Bader volume, Å³": 3.3, "quanta of the guest's vibrations across the path, meV": [116, 158], "relaxation volume, Å³": 5.7, "strain energy of the fixed cell, eV": 0.01, "atoms around the guest (x y z from it, Å)": "Pd 1.46 -0.87 0.36; Pd -0.89 -0.39 -1.45; Si 0.77 1.53 0.46; Pd -0.76 -0.31 2.19; Pd -1.67 1.69 0.38; Si -2.57 -0.59 0.41; Pd -1.03 -2.51 0.39; Si 0.66 -2.45 -1.41; Pd 2.62 1.05 -1.35; Si 0.68 -2.43 2.15; Pd 0.02 3.15 -1.37; Si 0.69 1.37 -3.14"}, "path": {"about": "These hops can be repeated without end, with any steps between forms that differ by under 0.35 Å, which are taken to have no barrier and aren't listed. Energies here are r²SCAN's with the quicker settings, which can be 0.1 eV or more off, over form A, which is the lowest. A form with no energy wasn't fully relaxed in DFT, and its shape may be a learned potential's.", "forms": {"A": {"energy, eV": 0.0, "form": "The guest lies 1.64 Å from the nearest site, which is one of Pd.", "guest's nearest atoms' distances, Å": {"Pd": [1.76, 1.88, 1.88, 2.23]}}}, "hops": [{"from": "A", "to": "A", "in which": "the guest moves 1.18 Å", "top, eV": 0.06}, {"from": "A", "to": "A", "in which": "the guest moves 2.65 Å", "top, eV": 0.23}]}, "run_times": ["a perfect crystal, relaxed in r²SCAN in VASP, 4 runs (1 to 9 atoms): 72 to 520 s each on 32 vCPUs (AMD EPYC, Intel Xeon).", "a perfect crystal, relaxed in PBEsol in VASP, 3 runs (1 to 9 atoms): 35 to 534 s each on 32 vCPUs (AMD EPYC, Intel Xeon).", "a perfect crystal, relaxed in RPBE in VASP, 3 runs (1 to 9 atoms): 33 to 388 s each on 32 vCPUs (AMD EPYC, Intel Xeon).", "a perfect crystal, relaxed in r²SCAN+rVV10 in VASP, 3 runs (1 to 9 atoms): 38 to 1,070 s each on 32 vCPUs (AMD EPYC, Intel Xeon).", "a reference gas, relaxed in r²SCAN in VASP, with its vibrations (2 atoms): 197 s on 16 vCPUs (AMD EPYC).", "a reference gas, relaxed in PBEsol in VASP, with its vibrations (2 atoms): 195 s on 16 vCPUs (AMD EPYC).", "a reference gas, relaxed in RPBE in VASP, with its vibrations (2 atoms): 90 s on 16 vCPUs (AMD EPYC).", "a reference gas, relaxed in r²SCAN+rVV10 in VASP, with its vibrations (2 atoms): 550 s on 16 vCPUs (AMD EPYC).", "single points in r²SCAN and r²SCAN+rVV10 in VASP, with Bader charges by critic2, and r²SCAN's levels on the fine mesh, 8 runs (108 to 109 atoms): 1,916 to 8,010 s each on 32 vCPUs (AMD EPYC, Intel Xeon).", "a PBEsol single point in VASP, on the coarse mesh, 8 runs (108 to 109 atoms): 345 to 723 s each on 16 vCPUs (AMD EPYC, Intel Xeon).", "a RPBE single point in VASP, on the coarse mesh, 8 runs (108 to 109 atoms): 581 to 1,353 s each on 16 vCPUs (AMD EPYC, Intel Xeon).", "a search for forms and paths with the learned potential PET-OMat-S 1.0, which only proposes structures (109 atoms): 1,155 s on 8 vCPUs (AMD EPYC).", "a search for forms and paths with the learned potential PET-MAD-S 1.6, which only proposes structures (109 atoms): 3,177 s on 8 vCPUs (AMD EPYC).", "the choice of the next runs, with any further paths from the learned potential PET-OMat-S 1.0, 9 runs: 2 to 25 s each on 4 vCPUs (AMD EPYC, Intel Xeon).", "a r²SCAN single point in VASP, to screen a proposed structure, 23 runs (109 atoms): 385 to 1,917 s each on 16 vCPUs (AMD EPYC, Intel Xeon).", "a r²SCAN relaxation in VASP, with the guest's force constants, 4 runs (109 atoms): 2,005 to 6,282 s each on 32 vCPUs (AMD EPYC, Intel Xeon).", "a r²SCAN search for a saddle in VASP, with the guest's force constants and a descent to its ends, 10 runs (109 atoms): 910 to 5,466 s each on 32 vCPUs (AMD EPYC, Intel Xeon).", "a r²SCAN search for a saddle in VASP, from an elastic band, with the guest's force constants and a descent to its ends (109 atoms): 7,718 s on 32 vCPUs (Intel Xeon).", "PBEsol single points in VASP, with and without spin, 2 runs (109 atoms): 1,324 to 1,380 s each on 16 vCPUs (AMD EPYC, Intel Xeon)."]}